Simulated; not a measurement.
{"formula": "BaGa2GeSe6", "space_group": "P1", "property": "Seebeck coefficient against doping and temperature", "of": {"carriers": "electrons"}, "method": {"name": "Boltzmann equation at a constant relaxation time, on r²SCAN's bands with spin–orbit coupling and without rVV10", "program": "The DFT code and BoltzTraP2 26.3.1", "known_error": "In our only tests with gaps over 1 eV in r²SCAN, on three oxides and TiCoSb, whose gaps reach 2.2 eV, it fell short of all 14 measured coefficients, typically by a third."}, "notes": ["BoltzTraP2 interpolated the bands from 621 k-points that symmetry leaves distinct, and misses further points near the edges by about 2 meV.", "Each mass is that of one parabolic band with as many electrons and the same conductivity or Seebeck coefficient.", "The values without an axis are for grains of all orientations side by side. In so low a symmetry the axes are the conductivity's principal ones, which are found anew at each doping and temperature.", "While one sign of carrier conducts, the coefficient depends on how the relaxation time changes with energy, and not on its length. The second set of values has scattering in proportion to the density of states, which in doped crystals missed measurements by more, nearly always falling short, and sometimes had the wrong sign.", "The highest power factor is sought among the dopings of 10¹⁷ to 10²¹ per cm³ that give the coefficient the carriers' own sign, and leave the Fermi level within 0.5 eV of the gap.", "Doping only moves the Fermi level in the static crystal's bands, which is crude at 10²¹ per cm³. Phonon drag and polarons are left out, and whether the crystal can be so doped or so heated isn't calculated.", "The remaining notes are on the crystal's structure and ground state.", "The gap in r²SCAN+rVV10 is typically 20 to 30% too narrow, by our tests."], "values": {"net_doping_per_cm3": [1e+18, 1e+19, 1e+20, 1e+21], "seebeck_coefficient_microvolt_per_K": {"300 K": [-602, -405, -212, -59], "600 K": [-679, -481, -284, -102], "900 K": [-716, -518, -320, -125]}, "seebeck_coefficient_with_scattering_by_density_of_states_microvolt_per_K": {"300 K": [-543, -347, -167, -12], "600 K": [-628, -430, -235, -53], "900 K": [-672, -474, -276, -85]}, "seebeck_coefficient_by_axis_microvolt_per_K": {"best conducting": {"300 K": [-596, -399, -206, -45], "600 K": [-667, -469, -272, -88], "900 K": [-704, -506, -308, -114]}, "second": {"300 K": [-607, -410, -218, -74], "600 K": [-692, -494, -298, -115], "900 K": [-728, -530, -332, -135]}, "third": {"300 K": [-632, -434, -238, -86], "600 K": [-713, -515, -318, -129], "900 K": [-743, -545, -347, -147]}}, "conductivity_over_relaxation_time_1e18_per_ohm_m_s": {"300 K": [0.03, 0.3, 2.9, 22], "600 K": [0.024, 0.24, 2.4, 19], "900 K": [0.019, 0.19, 1.8, 15]}, "conductivity_over_relaxation_time_by_axis_1e18_per_ohm_m_s": {"best conducting": {"300 K": [0.058, 0.58, 5.6, 38], "600 K": [0.044, 0.44, 4.2, 30], "900 K": [0.032, 0.32, 3.1, 24]}, "second": {"300 K": [0.022, 0.22, 2.2, 20], "600 K": [0.02, 0.2, 1.9, 17], "900 K": [0.016, 0.16, 1.6, 14]}, "third": {"300 K": [0.0084, 0.085, 0.87, 9.2], "600 K": [0.0089, 0.089, 0.89, 8.5], "900 K": [0.0081, 0.08, 0.8, 7.3]}}, "fermi_level_above_the_conduction_band_bottom_eV": {"300 K": [-0.12, -0.06, 0.01, 0.14], "600 K": [-0.29, -0.17, -0.05, 0.11], "900 K": [-0.49, -0.31, -0.13, 0.08]}, "conductivity_mass_in_electron_masses": {"300 K": [0.95, 0.95, 0.97, 1.3], "600 K": [1.2, 1.2, 1.2, 1.5], "900 K": [1.5, 1.5, 1.5, 1.9]}, "seebeck_mass_in_electron_masses": {"300 K": [2.3, 2.3, 2.3, 2.0], "600 K": [2.1, 2.1, 2.1, 1.9], "900 K": [1.9, 1.9, 1.9, 1.6]}, "highest_power_factor_over_relaxation_time_1e10_W_per_m_K2_s": {"300 K": 14, "600 K": 25, "900 K": 28}, "doping_at_that_power_factor_per_cm3": {"300 K": 2e+20, "600 K": 4e+20, "900 K": 5e+20}, "seebeck_coefficient_at_that_power_factor_microvolt_per_K": {"300 K": -163, "600 K": -174, "900 K": -190}, "gap_of_these_bands_eV": 2.19}, "structure": {"cell": {"a": 6.482, "b": 6.543, "c": 6.621, "alpha": 99.33, "beta": 102.23, "gamma": 99.08}, "sites": [["Ba", "1a", 0, 0, 0], ["Ga", "1a", 0.5412, 0.394, 0.8313], ["Ga", "1a", 0.806, 0.5329, 0.4162], ["Ge", "1a", 0.389, 0.8206, 0.5576], ["Se", "1a", 0.1259, 0.5893, 0.2783], ["Se", "1a", 0.2496, 0.1347, 0.5843], ["Se", "1a", 0.4455, 0.7372, 0.8956], ["Se", "1a", 0.5755, 0.2554, 0.1467], ["Se", "1a", 0.7219, 0.881, 0.4672], ["Se", "1a", 0.8866, 0.4474, 0.7573]], "relaxed_in": "r²SCAN+rVV10", "starting_structure": "a calculated one from the Materials Project"}, "ground_state": {"method": "r²SCAN+rVV10", "program": "dft", "energy_above_hull_meV_per_atom": 0, "magnetic_order": "none"}, "notes_on_the_results": {"notes": ["The bands have a gap of 2.19 eV, against a gap of 2.27 eV without spin–orbit coupling.", "Within 0.3 eV of their bottom, the conduction bands have minima at a point near k = (0.35, 0.33, −0.5) (2 valleys, in one spin–orbit branch), at the zone-boundary point k = (0.5, 0, −0.5) (one valley, in one spin–orbit branch, 0.02 eV higher), at the zone-boundary point k = (0, 0.5, 0) (one valley, 0.11 eV higher), at Γ (one valley, 0.17 eV higher) and further off at other points. Here k is in the reciprocal axes of the conventional cell. Valleys with a barrier of under 15 meV between them count as one. Where the coupling parts the spins, a valley that is named for a point may lie beside it."]}, "run_times": {"this_property": ["r²SCAN single point (10 atoms, 48 k-points): 21 s on 4 vCPUs (AMD EPYC).", "r²SCAN single point (10 atoms, 168 k-points): 16 s on 16 vCPUs (AMD EPYC).", "r²SCAN single point with band energies (10 atoms, 48 k-points, bands at 154 k-points): 21 s on 16 vCPUs (AMD EPYC).", "r²SCAN single point with band energies, 2 runs (10 atoms, 48 k-points): 25 s (bands at 30 k-points) and 26 s (bands at 44 k-points) on 4 vCPUs (AMD EPYC).", "r²SCAN+SOC single point with band energies, 5 runs (10 atoms, 48 k-points): from 53 s (bands at 86 k-points) to 99 s (bands at 153 k-points) on 16 vCPUs (AMD EPYC), summing to 6.9 min.", "BoltzTraP2, band interpolation and Boltzmann transport (10 atoms, 18 bands, 621 irreducible k-points): 16 s on 4 vCPUs (AMD EPYC).", "BoltzTraP2, band interpolation and search for valleys (10 atoms, 18 bands, 621 irreducible k-points): 10 s on 4 vCPUs (AMD EPYC).", "Together these used 2.1 vCPU-hours."]}}